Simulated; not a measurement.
{"formula": "C15H15BrO3", "space_group": "P2_1", "property": "orbital make-up of the electronic states", "method": {"name": "r²SCAN+rVV10, with Löwdin's projections of the states", "program": "our DFT code", "known_error": "In our tests on 61 crystals, our DFT code and VASP agreed within 0.05 eV on a centre and 1 point on a share nine times in ten, but another choice of orbitals often changes a share by 10 to 60% of itself, and typically moves a centre by 0.1 eV, or by 0.3 for an early metal's d and 0.7 for a metal's p."}, "notes": ["Our DFT code projects the states on free atoms' orbitals, made orthogonal by Löwdin's method, and our own script averages over energy, so counts and shares are approximate.", "A shell's centre is the mean energy of the middle 80% of its filled states, over all its element's atoms, and its marks are the means around their 10% and 90% points. Its count includes its share of the bonds, so a formally empty shell has one too.", "What a shell has below the lowest energy that is counted, as in the 2s bands of N, O and F, is left out, so its count can be short.", "Energies are from the valence-band top, and states are counted down to −12 eV. A shell may have gaps between its marks, so its centre is a mean and needn't be a level. Weight in a distant band can pull a mark far out, and the centre too.", "The shares of the highest filled and the lowest empty state are means over any states that are degenerate with them. Those within 0.3 eV can differ, since a flatter band nearby can outweigh that state.", "The rest of the states lies in shells that aren't named, such as most elements' outer s, or in no orbital, as between the atoms.", "These states are calculated without spin–orbit coupling, which would split Br 4p.", "The remaining notes are on the crystal's structure and ground state.", "In a crystal of molecules, the gap in r²SCAN+rVV10 was typically 35 to 45% narrower than by G₀W₀ in our tests."], "structure": {"cell": {"a": 10.248, "b": 4.644, "c": 14.018, "beta": 103.38}, "sites": [["C", "2a", 0.0537, 0, 0.1314], ["C", "2a", 0.0856, 0.6265, 0.9045], ["C", "2a", 0.0857, 0.7647, 0.7102], ["C", "2a", 0.0923, 0.8326, 0.6163], ["C", "2a", 0.1754, 0.5611, 0.7643], ["C", "2a", 0.1854, 0.6998, 0.5706], ["C", "2a", 0.1904, 0.7674, 0.4732], ["C", "2a", 0.2675, 0.4277, 0.7209], ["C", "2a", 0.2756, 0.4887, 0.6237], ["C", "2a", 0.2784, 0.6297, 0.4284], ["C", "2a", 0.2844, 0.0708, 0.1315], ["C", "2a", 0.3346, 0.1976, 0.2326], ["C", "2a", 0.3559, 0.1825, 0.0563], ["C", "2a", 0.3665, 0.3538, 0.5757], ["C", "2a", 0.3669, 0.4214, 0.4804], ["H", "2a", 0.014, 0.8765, 0.7429], ["H", "2a", 0.0244, 0.9922, 0.5759], ["H", "2a", 0.0819, 0.8606, 0.8948], ["H", "2a", 0.1188, 0.5788, 0.9828], ["H", "2a", 0.1221, 0.9299, 0.4343], ["H", "2a", 0.2792, 0.6804, 0.3532], ["H", "2a", 0.2748, 0.124, 0.2829], ["H", "2a", 0.2878, 0.8358, 0.1346], ["H", "2a", 0.3129, 0.0951, 0.9837], ["H", "2a", 0.3295, 0.4322, 0.2287], ["H", "2a", 0.3501, 0.4174, 0.0513], ["H", "2a", 0.4344, 0.1915, 0.6144], ["H", "2a", 0.4363, 0.3107, 0.4452], ["H", "2a", 0.4387, 0.1344, 0.2621], ["H", "2a", 0.4614, 0.1207, 0.0774], ["O", "2a", 0.0791, 0.7893, 0.1831], ["O", "2a", 0.1425, 0.1518, 0.0962], ["O", "2a", 0.1797, 0.4942, 0.8595], ["Br", "2a", 0.3882, 0.1594, 0.7965]], "relaxed_in": "r²SCAN+rVV10", "starting_structure": "a measured one from the Crystallography Open Database"}, "values": {"filled_shells": {"C 2p": {"electrons_per_atom": 2.8, "centre_eV": -5.5, "lower_mark_eV": -9.7, "upper_mark_eV": -1.9}, "H 1s": {"electrons_per_atom": 0.7, "centre_eV": -5.89, "lower_mark_eV": -9.9, "upper_mark_eV": -3.5}, "O 2p": {"electrons_per_atom": 4.4, "centre_eV": -5.18, "lower_mark_eV": -9.5, "upper_mark_eV": -2.3}, "Br 4p": {"electrons_per_atom": 5.0, "centre_eV": -3.03, "lower_mark_eV": -6.2, "upper_mark_eV": -1.7}}, "shares_within_0.3_eV_of_the_valence_band_top_percent": {"C 2p": 80, "Br 4p": 11, "O 2p": 7, "the rest": 1}, "shares_within_0.3_eV_of_the_conduction_band_bottom_percent": {"C 2p": 92, "O 2p": 2, "Br 4p": 1, "H 1s": 1, "the rest": 5}, "shares_of_the_highest_filled_state_percent": {"C 2p": 81, "Br 4p": 11, "O 2p": 7, "the rest": 1}, "shares_of_the_lowest_empty_state_percent": {"C 2p": 91, "O 2p": 3, "Br 4p": 1, "H 1s": 1, "the rest": 4}}, "ground_state": {"method": "r²SCAN+rVV10", "program": "our DFT code", "energy_above_hull_meV_per_atom": 192, "magnetic_order": "none"}, "run_times": {"this_property": ["Our DFT code, r²SCAN+rVV10 single point with density of states (68 atoms, 54 k-points, 288-point k-mesh for the density of states): 6.7 min on 16 vCPUs (Intel Xeon)."]}}